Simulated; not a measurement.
{"formula": "C12H12EuNaO12", "space_group": "C222_1", "property": "magnetic ordering temperature, exchange couplings and magnons", "method": {"name": "r²SCAN+U (U = 5.4 eV on Eu) linear response, with a classical Monte Carlo", "program": "The DFT code and UppASD 6.0.2", "known_error": "Our tests had too few crystals with such spins to give its error."}, "notes": ["These values belong to the calculated collinear order, which may well not be the real one, and another order would have others.", "The spins are turned slightly, with all the electrons free to relax, and the energy is mapped on E = −Σ J e·e over pairs of unit vectors, so a positive J favours parallel spins.", "The response is on a k-mesh of 36 points, with 772 empty bands and a smearing of 0.05 eV.", "The Curie–Weiss temperature is much rougher than an ordering temperature, and can have the wrong sign where couplings compete.", "With the same couplings, quantum spins S would have mean-field and Curie–Weiss temperatures (S + 1)/S times as large as these classical ones.", "The model leaves out the spins' dipolar energy, which matters where they order at a few kelvin.", "With a U the couplings and magnons may still be too strong. Classical spins order too low, which can hide that in the temperature.", "The remaining notes are on the crystal's structure and ground state.", "r²SCAN puts Eu's filled 4f levels too high, which narrows the gap of a compound of divalent Eu or closes it, and its volume can be 5% too small. It also binds trivalent Eu too weakly, by about 0.6 eV for each Eu atom beyond its usual error, in our test against measurement.", "Beside the open 4f shell of trivalent Ce, Eu or Yb, the gap in r²SCAN+rVV10 usually opens at the 4f levels, and was 4 to 8 times too narrow in our tests on five oxides.", "r²SCAN+rVV10 can choose the wrong magnetic order, or give one to a crystal that really has none."], "caution": "Some of these results are doubtful; see the notes after them.", "values": {"curie_temperature_K": null}, "structure": {"cell": {"a": 6.805, "b": 30.416, "c": 7.496}, "sites": [["Na", "4b", 0, 0.1404, 0.25], ["Eu", "4b", 0, 0.6944, 0.25], ["H", "8c", 0.1203, 0.1045, 0.5978], ["H", "8c", 0.1124, 0.3478, 0.3769], ["H", "8c", 0.107, 0.1002, 0.9134], ["H", "8c", 0.2227, 0.2886, 0.23], ["H", "8c", 0.1865, 0.0494, 0.2256], ["H", "8c", 0.1866, 0.0324, 0.7763], ["C", "4b", 0, 0.4136, 0.25], ["C", "4b", 0, 0.4627, 0.25], ["C", "4b", 0, 0.554, 0.25], ["C", "4b", 0, 0.6027, 0.25], ["C", "8c", 0.0909, 0.2847, 0.3118], ["C", "8c", 0.1044, 0.2417, 0.4141], ["C", "8c", 0.1769, 0.4857, 0.2642], ["C", "8c", 0.1774, 0.4688, 0.7366], ["O", "8c", 0.012, 0.1012, 0.5151], ["O", "8c", 0.0396, 0.241, 0.5699], ["O", "8c", 0.0774, 0.3194, 0.4376], ["O", "8c", 0.1598, 0.3935, 0.281], ["O", "8c", 0.1611, 0.3764, 0.739], ["O", "8c", 0.1776, 0.2089, 0.3347]], "relaxed_in": "r²SCAN+rVV10", "starting_structure": "a measured one from the Crystallography Open Database"}, "ground_state": {"method": "r²SCAN+rVV10", "program": "dft", "energy_above_hull_meV_per_atom": 141, "magnetic_order": "ferromagnetic", "kind_of_order_is_decided_in_this_method": false}, "notes_on_the_results": {"notes": ["None of the figures below is given as a value, since its Eu has the moment of the trivalent ion, whose real orbital moment cancels its spin, so that the real crystal may lack the model's spins on Eu.", "In this calculation it is an insulator. Its spins are Eu 6.00 μB, with what they induce around them.", "The chief couplings in meV, each with the first atom's number of such neighbours: Eu–Eu −0.01 (4 at 6.09 Å).", "All of one atom's couplings add up to: Eu −0.05 meV. The model fades them out between 7 and 14 Å, and each sum is of the faded ones, though the chief couplings are given whole.", "Cooled in UppASD, the model ends in a spiral or canted state, 0.05 meV per spin below this order. In that state the Eu–Eu pairs at 6.09 Å that are parallel in this order have a mean cosine of −1.00, and the Eu–Eu pairs at 11.39 Å that are parallel in this order have a mean cosine of −1.00.", "In a classical Monte Carlo (UppASD) the cooled state orders at 0.09 K, against 0.21 K in mean field. That state isn't the collinear order that was calculated. Couplings from small turns may not hold so far from the calculated order, so they suggest only that turning some spins would lower it. In one direction its order has next to no stiffness, since its layers or chains are hardly coupled or since couplings cancel, and a lone layer or chain of such spins never quite orders. So the Monte Carlo's figure is only an estimate: the temperature at which the order spreads across the finite sample that was simulated, or across one of its layers. Whether and where the real crystal orders would depend on its anisotropy and on quantum fluctuations, which are left out. The Curie–Weiss temperature is −0.20 K for these classical spins.", "In our tests this response put near neighbours' couplings up to about 4 meV too far in favour of the order that it started from. With couplings as weak as these, that can decide whether the order is stable, and raise its temperature and its magnons' energies and speeds.", "The remaining notes are on the crystal's structure and ground state.", "Its Eu has a moment of about 6 μB, which marks it as trivalent, or nearly so. The real trivalent ion has no moment in its ground state, since its orbital moment, which is left out here, cancels its spin. r²SCAN+rVV10 also puts its one empty majority-spin 4f level at or just above the Fermi level, which closes any real gap or makes it far too narrow.", "The magnetic order is undecided, since the lowest states are too close to rank with confidence."]}, "run_times": {"this_property": ["r²SCAN+U single point (76 atoms, 20 k-points, spin-polarised, light settings): 29 s on 16 vCPUs (AMD EPYC).", "r²SCAN+U single point with exchange couplings (76 atoms, 36 k-points, spin-polarised): 11 min on 32 vCPUs (AMD EPYC).", "UppASD, classical Heisenberg Monte Carlo temperature scan with the model's ground state (2 spins and 24 couplings per cell, supercells of some thousands of spins): 80 s on 16 vCPUs (AMD EPYC).", "Together these used 6.2 vCPU-hours."]}}